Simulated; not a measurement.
{"formula": "Cr2FeRhN", "space_group": "Pmm2", "property": "magnetocrystalline anisotropy and orbital moments", "method": {"name": "r²SCAN with spin–orbit coupling, in the projected form, by second variation, summed by tetrahedra", "program": "dft", "known_error": "On 20 ferromagnetic metals in our tests, given their measured structures and orders, it had the measured easy direction for 16 and the anisotropy constant within a factor of two for 10, but another order can reverse its sign. r²SCAN has no unique form for spins that can tilt. On 60 random magnets with small cells, in the DFT code but with smearing, older PAW data and coarser k-meshes, the spin–orbit part in its multicollinear form, which we trust less, differed from the projected form's by a median of 21%, and had the other sign for 6. In the projected form, second variation came within 10% of self-consistent runs for 56 of the 58 of those that had both."}, "notes": ["The remaining notes are on the crystal's structure and ground state.", "A non-collinear magnetic order, of which none was calculated, may be lower.", "r²SCAN can give a metal moments that are too large, or that the real one lacks, and can choose the wrong order.", "r²SCAN puts the magnetic metals Cr, Fe and Co too low in energy beside many of their compounds, so this crystal's energy above the hull may be too high."], "caution": "Some of these results are doubtful; see the notes after them.", "values": {"anisotropy_constant_MJ_per_m3": 0.32, "anisotropy_energy_meV_per_magnetic_atom": 0.04, "easy_axis": "c", "hard_axis": "a", "direction_is_clear_of_the_k_point_error": true, "orbital_moments_μB": {"spins along c": {"Cr1": 0.006, "Cr2": -0.01, "Fe": 0.038, "Rh": 0.015}, "spins along b": {"Cr1": -0.007, "Cr2": -0.009, "Fe": 0.062, "Rh": 0.014}}}, "structure": {"cell": {"a": 3.866, "b": 3.892, "c": 3.919}, "sites": [["Cr", "1a", 0, 0, 0], ["Cr", "1c", 0.5, 0, 0.4615], ["Fe", "1b", 0, 0.5, 0.5283], ["Rh", "1d", 0.5, 0.5, 0.9884], ["N", "1a", 0, 0, 0.5061]], "relaxed_in": "r²SCAN", "starting_structure": "a calculated one from the Alexandria database"}, "ground_state": {"method": "r²SCAN", "program": "dft", "energy_above_hull_meV_per_atom": 177, "magnetic_order": "antiferromagnetic", "kind_of_order_is_decided_in_this_method": false}, "notes_on_the_results": {"notes": ["In the calculated order, spins are opposed in all of the Cr1–Cr2 pairs at 2.65 Å and in all of the Cr1–Fe pairs at 2.68 Å. An element's sites are numbered as they come in the structure. The real crystal's pattern can be another.", "Spin–orbit coupling is added to the collinear state by second variation. In r²SCAN the spin moments within atomic spheres are Cr1 ±2.24, Cr2 ±2.13, Fe ±2.82, Rh ±0.08, N ±0.05 μB. The magnetic atoms are taken to be those of Cr1, Cr2 and Fe.", "The easiest direction is c. Spins along b cost 0.0398 meV per magnetic atom more, and along a, the hardest, 0.0480. The barrier between the first two is K = 0.325 MJ/m³, to within about 0.038 from the k-points and how they are summed.", "In meV per magnetic atom, the energy along b less that along c is made of +0.0258 from spin–orbit coupling in second variation with smearing, +0.0050 from removing the smearing and +0.0090 from the dipolar fields between the atoms (without a sample's shape). Half the change in each element's spin–orbit energy is Cr −0.0432, Fe −0.1268, Rh +0.1893, N +0.0024. That splits what two elements cause together equally between them, and would add up to the first part if second order were exact.", "Orbital moments are means over a site's atoms, projected on orthogonalised (Löwdin) atomic orbitals, in second variation, and positive where parallel to the atom's spin.", "The elements' parts nearly cancel, so second variation may be far off a self-consistent result.", "The dipolar part is summed over the spin density of the run without spin–orbit coupling. It leaves out each atom's field on itself, taking an atom to be all the points that lie nearest to it. With touching spheres as the atoms, it would be +0.0052 meV per magnetic atom, in place of +0.0090.", "In its projected form, r²SCAN sees the spin density only along the direction that is being tested, so a tilt of the spins away from that direction has no exchange field.", "The finest k-mesh has 3,920 points. The directions' energies are summed on it by tetrahedra, which have no smearing but converge more slowly with the k-mesh. The density, the spin and orbital moments and the elements' shares have a Gaussian smearing of 0.1 eV. The PAW data and the cutoff, of 561 eV, are the defaults of the DFT code.", "The anisotropy is for 0 K, and includes the dipolar energy. We haven't tested the orbital moments against measurements. The anisotropy belongs to the distorted crystal, and can be quite different in space group P4/mmm, with which the relaxation began.", "The remaining notes are on the crystal's structure and ground state.", "The crystal's relaxation began in space group P4/mmm with 5 atoms in the primitive cell, and didn't keep that symmetry.", "The magnetic order is undecided, since the lowest states are too close to rank with confidence."]}, "run_times": {"this_property": ["r²SCAN single point (10 atoms, 490 k-points, spin-polarised): 26 s on 8 vCPUs (Intel Xeon).", "NumPy and SciPy, dipolar sum over the spin density: 2 s on 8 vCPUs (Intel Xeon).", "r²SCAN single point with force-theorem magnetic anisotropy, continued from the converged state (10 atoms, 490 k-points, 3,920-point k-mesh for the non-self-consistent bands, spin-polarised): 5.2 min on 8 vCPUs (Intel Xeon).", "Together these used 45 vCPU-minutes."]}}